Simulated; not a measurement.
{"formula": "Pd2P2O7", "space_group": "C2/m", "property": "relaxed structure and formation energy", "method": {"name": "r²SCAN", "program": "dft", "known_error": "On oxides and halides in our tests, it missed measured formation enthalpies by 0.07 eV per atom and volumes by 1% on average. Its competing phases and elements may have used any of our builds. Put on one zero, their energies agreed within 0.13 meV per atom in nine of ten, but about one magnetic run in fifty ended in another state."}, "notes": ["A learned potential took the relaxation's first steps, and DFT finished it. No distortion of lower symmetry was looked for, except any that an order of spins or orbitals brings, so the crystal may be unstable against one.", "The hull is built from a list of measured and predicted phases of these elements, in the same method. Most of those were relaxed by a learned potential and then loosely by DFT, which in a few left the potential's cell as it was.", "In our tests the cohesive energies of 22 transition metals missed by 0.4 eV per atom on average, and a compound carries its elements' errors in proportion.", "A label such as O1 counts that element's sites, in the structure's order.", "The formation energy is relative to fcc Pd (ferromagnetic in r²SCAN, unlike the real metal; the moments lower that metal by about 10 meV per Pd atom), black P (measured enthalpies usually start from red P or else from white P, which lies higher) and O₂ molecules."], "caution": "Some of these results are doubtful; see the notes after them.", "values": {"formation_energy_eV_per_atom": -1.593, "energy_above_hull_meV_per_atom": 46, "cohesive_energy_eV_per_atom": 4.76, "band_gap_eV": 1.04, "gap_is_direct": true, "least_direct_gap_eV": 1.04, "density_g_per_cm3": 4.6, "volume_Å3_per_atom": 12.69, "magnetic_order": "none", "dimensions_of_bonding": 3, "is_polar": false, "nearest_neighbours_Å": {"P–O": 1.51, "Pd–O": 1.99}, "neighbours": {"Pd": "4 O (2 at 1.99 and 2 at 2.06 Å) [PdO₄ square, angles 80 to 95°]", "P": "4 O (2 at 1.51, 1 at 1.56 and 1 at 1.58 Å)", "O1": "2 P at 1.58 Å (180° apart)", "O2": "1 P at 1.56 Å and 2 Pd at 2.06 Å", "O3": "1 P at 1.51 Å and 1 Pd at 1.99 Å (P–O–Pd 135°)"}, "shortest_distances_of_other_pairs_Å": {"Pd–Pd": 3.15}, "lowest_mixture_of_other_formulas": [{"formula": "PdP2O6", "space_group": "Pmna", "share_of_atoms": 0.818, "formation_energy_eV_per_atom": -1.869, "structure_is_from": "the Materials Project"}, {"formula": "PdO", "space_group": "P4_2/mmc", "share_of_atoms": 0.182, "formation_energy_eV_per_atom": -0.586, "structure_is_from": "the Materials Project"}], "energy_above_that_mixture_meV_per_atom": 43}, "structure": {"cell": {"a": 7.978, "b": 8.468, "c": 4.498, "beta": 113.31}, "sites": [["Pd", "4g", 0, 0.3137, 0], ["P", "4i", 0.1746, 0, 0.4175], ["O", "2c", 0, 0, 0.5], ["O", "4i", 0.342, 0, 0.7476], ["O", "8j", 0.1802, 0.1491, 0.2387]], "relaxed_in": "r²SCAN", "before_relaxation": {"source": "a calculated one from the Alexandria database", "space_group": "C2/m", "cell": {"a": 8.094, "b": 8.56, "c": 4.756, "beta": 114.98}, "sites": [["Pd", "4g", 0, 0.3132, 0], ["P", "4i", 0.1726, 0, 0.4211], ["O", "2c", 0, 0, 0.5], ["O", "4i", 0.3448, 0, 0.7416], ["O", "8j", 0.178, 0.1487, 0.2509]]}}, "notes_on_the_results": {"notes": ["Through its 4 O, Pd shares an edge with 1 Pd, and corners with 4 P. Through its 4 O, P shares corners with 4 Pd and 1 P (P–O–P 180°).", "The crystal lies 46 meV per atom above another structure of this formula, one from the Materials Project in space group C2/c. That structure has a formation energy of −1.638 eV per atom and 12.7 Å³ per atom, and is listed with 22 atoms in its primitive cell. On its own mesh of k-points, that structure's gap is 1.2 eV in r²SCAN. The Materials Project or the COD lists a sample in that space group.", "No moments survive from a start with parallel spins.", "The band gap is direct, at a point near k = (0.86, 0, −0.41). The conduction bands are as low at the zone-boundary point k = (1, 0, −0.5), to within 0.01 eV. Here k is in the reciprocal axes of the conventional cell.", "In our tests on compounds of Rh, Ir, Pd, Pt or Au with oxygen or a halogen, so narrow a gap in r²SCAN was typically 45 to 65% narrower than HSE06's, which may itself be too wide."]}, "run_times": {"relaxation_and_ground_state": ["The learned potential PET-MAD, first guess at the structure, which DFT may not use (11 atoms): 15 s on 4 vCPUs (Intel Xeon).", "r²SCAN single point, 2 runs (11 atoms): 11 s (75 k-points, spin-polarised) and 15 s (288 k-points) on 4 vCPUs (AMD EPYC).", "r²SCAN relaxation (11 atoms, 120 k-points, 8 steps): 8 s on 16 vCPUs (AMD EPYC).", "r²SCAN single point with band energies (11 atoms, 75 k-points, bands at 135 k-points): 7 s on 16 vCPUs (AMD EPYC).", "r²SCAN single point with band energies, 2 runs (11 atoms, 75 k-points): 9 s (bands at 10 k-points) and 10 s (bands at 18 k-points) on 4 vCPUs (AMD EPYC).", "Together these used 8.0 vCPU-minutes."]}}